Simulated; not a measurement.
{"material": "amorphous Al₄₃Si₂₁Hf₁₈Ta₁₈ oxide", "family": "amorphous high-κ oxides", "design": {"base": "Al", "second": "Hf", "second_percent": 18, "third": "Si", "third_percent": 21, "fourth": "Ta", "fourth_percent": 18, "nitrogen": 0}, "nominal_atomic_percent": {"Al": 14.96, "Hf": 6.26, "O": 65.22, "Si": 7.3, "Ta": 6.26}, "method": "One cell of this glass, which learned potentials quenched from the melt and DFT then relaxed. One cell's values scatter about the glass's. Springs kept the hot anions from pairing. So fast a quench leaves more disorder than a real glass has, and the composition may really crystallise or unmix. VASP then calculated the cells in r²SCAN+rVV10 at one k-point, without spin. A cell counts as relaxed if no force is over 0.15 eV/Å. A learned potential proposes how the ions follow a strain or a field, and directions in which it slides are pinned. That can leave one cell's modulus a fifth too high. The moduli are Voigt's averages, an upper bound. Neighbours are counted within 1.32 times the cation's usual distance to its three nearest anions, and their means are over the cations. The mean bond length averages each kind of bond's median. The formation energy is from the elements' crystals and molecules, whose runs had their own cutoff and k-meshes, with no correction. The electrons' responses are plain r²SCAN's. The spectrum is of independent electrons on a finer mesh, with the empty bands raised by HSE06's shift. Tauc's line is fitted where α is 30,000 to 200,000 per cm, and no gap is given where it ends well below the cells' lowest transitions. The index is at 633 nm, from ε∞ in a finite field, with that spectrum's dispersion.", "check_against_measurements": {"summary": "Against measurements on dense films and bulk glasses of oxides and oxynitrides, this method's mean error, and its root-mean-square error in a change, were: density 1% low and 5% (45 cases); Young's modulus 18% low and 21% (29 cases); index 1% high and 3% (34 cases); dielectric constant κ 3% low and 37% (76 cases); Tauc gap 13% low and 23% (31 cases, and 1 with no value). Over amorphous materials of all sorts, they were 1% high and 2% for 50 bond lengths, and 1% high and 13% for 53 coordination numbers. No formation energy or thermal conductivity was compared.", "properties": {"density": {"bar": "met", "least_change_taken_as_resolved": "12%"}, "Young's modulus": {"bar": "missed, with an error in a change of 21% (23% among films), against a bar of 11% and 64% for predicting no change", "least_change_taken_as_resolved": "26%"}, "refractive index": {"bar": "missed, with an error in a change of 4.1% among films, against a bar of 3.5% and 19% for predicting no change", "least_change_taken_as_resolved": "7%"}, "dielectric constant κ": {"bar": "missed, with an error in a change of 37% (45% among films), against a bar of 15% and 90% for predicting no change", "least_change_taken_as_resolved": "57%"}, "Tauc gap": {"bar": "missed, with an error in a change of 23%, against a bar of 9% and 39% for predicting no change", "least_change_taken_as_resolved": "26%"}, "mean bond length": {"bar": "missed, with an error in a change of 2.7% among films, against a bar of 2% and 22% for predicting no change", "least_change_taken_as_resolved": "4%"}, "mean coordination number": {"bar": "missed, with an error in a change of 13% (15% among films), against a bar of 10% and 69% for predicting no change", "least_change_taken_as_resolved": "17%"}}}, "atoms_in_the_cell": {"Al": 14, "Hf": 7, "O": 64, "Si": 7, "Ta": 6}, "density_g_per_cm3": 5.584, "youngs_modulus_gpa": 133.282, "mean_coordination": 5.176, "mean_bond_length_angstrom": 1.914, "formation_energy_ev_per_atom": -3.22, "static_dielectric_constant": 11.12, "refractive_index": 1.835, "tauc_gap_ev": 5.271, "bulk_modulus_gpa": 107.47, "shear_modulus_gpa": 51.528, "electronic_dielectric_constant": 3.288, "hse06_gap_between_levels_at_gamma_ev": 4.775, "failures": [], "structure_from_the_learned_potential": {"cubic_cell_side_angstrom": 10.544, "positions_angstrom": {"Al": [[8.429, 0.733, 4.136], [3.327, 7.31, 8.296], [2.871, 1.582, 0.565], [7.399, 8.803, 5.216], [0.399, 8.48, 8.569], [1.862, 7.029, 3.655], [5.032, 3.036, 5.416], [8.239, 7.298, 7.517], [5.778, 8.907, 8.261], [0.633, 0.743, 2.537], [2.039, 1.615, 5.389], [8.046, 6.729, 2.978], [6.31, 5.684, 0.554], [5.168, 8.084, 3.385]], "Hf": [[2.321, 4.864, 6.169], [10.146, 3.314, 0.71], [5.088, 0.058, 5.94], [2.296, 10.229, 7.462], [2.329, 3.483, 2.909], [8.027, 1.007, 1.089], [5.067, 0.63, 2.708]], "O": [[3.79, 1.484, 7.288], [8.917, 7.425, 1.674], [0.981, 5.685, 7.638], [1.29, 6.953, 1.918], [4.089, 4.919, 2.544], [2.078, 5.367, 4.186], [7.226, 5.964, 6.922], [8.327, 3.094, 1.208], [0.189, 8.347, 10.477], [7.586, 6.399, 10.269], [8.739, 2.449, 4.592], [5.284, 6.43, 4.461], [8.778, 5.562, 4.069], [6.288, 0.07, 7.784], [6.099, 8.294, 6.292], [7.078, 8.024, 3.688], [2.646, 3.759, 8.127], [4.866, 9.607, 4.182], [4.914, 9.2, 9.756], [6.623, 5.742, 2.35], [5.281, 9.046, 1.839], [3.607, 0.082, 1.054], [5.077, 7.038, 8.27], [0.18, 3.88, 2.694], [4.119, 2.419, 9.894], [9.572, 1.489, 10.259], [5.989, 1.467, 0.837], [0.386, 3.189, 9.184], [7.235, 10.514, 5.31], [0.393, 4.036, 5.686], [9.463, 0.908, 2.518], [4.115, 9.357, 7.339], [8.079, 9.675, 0.304], [2.25, 4.478, 0.963], [9.769, 10.115, 4.679], [1.112, 9.687, 2.101], [4.672, 4.547, 6.41], [1.339, 1.747, 3.802], [6.198, 2.189, 6.469], [0.672, 8.951, 6.744], [2.139, 8.511, 8.642], [3.245, 6.627, 6.628], [1.037, 1.49, 6.903], [1.257, 1.957, 1.276], [8.867, 8.075, 5.975], [10.409, 5.214, 10.466], [2.833, 8.273, 0.63], [9.623, 7.346, 8.605], [2.745, 6.173, 9.681], [6.715, 2.343, 9.073], [8.632, 1.539, 7.591], [4.8, 1.499, 4.496], [2.191, 1.22, 9.29], [3.004, 3.14, 5.111], [7.437, 8.37, 8.645], [0.582, 7.803, 4.46], [0.149, 10.236, 8.688], [5.77, 4.132, 0.2], [3.481, 7.398, 2.968], [4.855, 6.659, 0.621], [2.745, 0.022, 5.544], [7.069, 0.659, 2.884], [3.678, 2.24, 2.123], [5.914, 3.861, 4.144]], "Si": [[10.315, 8.796, 5.41], [4.24, 9.198, 0.605], [1.235, 8.428, 1.163], [3.195, 2.287, 8.519], [5.468, 5.155, 3.396], [5.728, 2.639, 10.306], [6.986, 1.524, 7.693]], "Ta": [[9.718, 3.97, 4.316], [10.3, 1.463, 8.456], [3.182, 6.198, 1.208], [5.438, 6.295, 6.523], [1.266, 4.948, 9.271], [8.648, 7.947, 10.41]]}}, "structure_relaxed_by_dft": {"cubic_cell_side_angstrom": 10.536, "positions_angstrom": {"Al": [[8.415, 0.73, 4.14], [3.338, 7.324, 8.29], [2.867, 1.585, 0.574], [7.397, 8.798, 5.215], [0.399, 8.467, 8.564], [1.866, 7.022, 3.645], [5.031, 3.034, 5.404], [8.236, 7.269, 7.515], [5.781, 8.898, 8.254], [0.629, 0.749, 2.53], [2.024, 1.614, 5.388], [8.038, 6.734, 2.973], [6.306, 5.691, 0.542], [5.162, 8.077, 3.387]], "Hf": [[2.328, 4.868, 6.158], [10.139, 3.324, 0.708], [5.076, 0.057, 5.936], [2.285, 10.21, 7.45], [2.32, 3.484, 2.916], [8.02, 1.014, 1.098], [5.056, 0.63, 2.706]], "O": [[3.79, 1.472, 7.283], [8.92, 7.419, 1.671], [1.0, 5.694, 7.62], [1.3, 6.938, 1.908], [4.1, 4.916, 2.524], [2.096, 5.361, 4.171], [7.224, 5.931, 6.932], [8.308, 3.106, 1.193], [0.195, 8.345, 10.467], [7.59, 6.385, 10.242], [8.727, 2.442, 4.597], [5.285, 6.422, 4.453], [8.755, 5.566, 4.068], [6.281, 0.071, 7.779], [6.106, 8.274, 6.3], [7.071, 8.027, 3.685], [2.648, 3.755, 8.122], [4.852, 9.593, 4.19], [4.915, 9.198, 9.746], [6.619, 5.749, 2.336], [5.279, 9.049, 1.847], [3.608, 0.086, 1.05], [5.086, 7.031, 8.278], [0.176, 3.875, 2.694], [4.108, 2.409, 9.891], [9.575, 1.477, 10.273], [5.98, 1.479, 0.85], [0.39, 3.183, 9.185], [7.22, 10.507, 5.315], [0.404, 4.041, 5.666], [9.452, 0.909, 2.522], [4.11, 9.331, 7.335], [8.075, 9.671, 0.315], [2.248, 4.47, 0.952], [9.74, 10.09, 4.68], [1.116, 9.681, 2.109], [4.653, 4.539, 6.388], [1.331, 1.747, 3.8], [6.191, 2.206, 6.472], [0.671, 8.933, 6.739], [2.136, 8.506, 8.644], [3.262, 6.632, 6.622], [1.041, 1.487, 6.904], [1.254, 1.96, 1.278], [8.855, 8.053, 5.977], [10.402, 5.226, 10.447], [2.833, 8.272, 0.63], [9.625, 7.325, 8.594], [2.76, 6.174, 9.671], [6.703, 2.343, 9.074], [8.622, 1.54, 7.588], [4.791, 1.496, 4.499], [2.179, 1.213, 9.288], [2.999, 3.13, 5.111], [7.444, 8.366, 8.636], [0.58, 7.783, 4.454], [0.136, 10.217, 8.677], [5.733, 4.151, 0.184], [3.482, 7.399, 2.964], [4.867, 6.688, 0.623], [2.737, 0.022, 5.538], [7.055, 0.669, 2.894], [3.671, 2.242, 2.128], [5.916, 3.849, 4.127]], "Si": [[10.298, 8.772, 5.408], [4.241, 9.19, 0.605], [1.237, 8.421, 1.166], [3.188, 2.277, 8.51], [5.477, 5.151, 3.385], [5.714, 2.648, 10.305], [6.977, 1.529, 7.689]], "Ta": [[9.696, 3.969, 4.311], [10.289, 1.459, 8.463], [3.194, 6.188, 1.199], [5.436, 6.289, 6.523], [1.275, 4.947, 9.26], [8.647, 7.946, 10.395]]}}, "run_times": ["melt and quench on the learned potential PET-MAD-S 1.6 (with VASP's single points, to correct its pressure), 6 runs (98 to 103 atoms): 3,601 to 7,582 s each on 4 vCPUs (AMD EPYC, Intel Xeon).", "r²SCAN+rVV10 relaxation in VASP, 6 runs (98 to 103 atoms): 391 to 658 s each on 16 vCPUs (AMD EPYC, Intel Xeon).", "r²SCAN response to a field in VASP, 4 runs (98 to 103 atoms): 830 to 2,167 s each on 16 vCPUs (AMD EPYC, Intel Xeon).", "r²SCAN+rVV10 force constants in VASP, 4 runs (98 to 103 atoms): 434 to 761 s each on 16 vCPUs (AMD EPYC).", "r²SCAN+rVV10 elastic constants in VASP, 6 runs (98 to 103 atoms): 614 to 1,551 s each on 16 vCPUs (AMD EPYC, Intel Xeon).", "HSE06 levels in VASP, 4 runs (98 to 103 atoms): 180 to 263 s each on 16 vCPUs (AMD EPYC).", "r²SCAN optical spectrum in VASP, 4 runs (98 to 103 atoms): 416 to 440 s each on 16 vCPUs (AMD EPYC, Intel Xeon)."]}